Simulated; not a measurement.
{"material": "amorphous SiO₂/largely crystalline HfO₂ with an oxide layer of 50% Al and 50% Sc", "family": "dipole layers between amorphous silica and largely crystalline hafnia", "design": {"dopant": "Sc", "codopant": "Al", "share": 50}, "added_cations_1e14_per_cm2": {"Al": 3.63, "Sc": 3.63}, "method": "Learned potentials made this structure. NEP89 quenched the two films, and PET-MAD relaxed them, and then, with every mass set to 25 u, melted the middle of the stack at 5000 K, held it at 3200 K for 4.5 ps, cooled it to 1400 K in 9 ps and then to 100 K, and relaxed it. r²SCAN at 500 eV (PAW, Γ point, dipole correction) then relaxed it for up to 12 steps, towards 0.12 eV/Å. Atoms tagged 0 stayed where the potentials put them, and those tagged 2 moved as one body. The undoped stacks' and crystalline oxides' values were calculated beforehand in the DFT code, with the same PAW files. A threshold shift is the vacuum step of a blank, which is the same stack with a layer of HfO₂, less this stack's.", "check_against_measurements": "This method missed its check: for six elements, differences between mean shifts were 0.32 V off, where 0.25 was allowed and predicting no change gives 0.44. That supports a large change's direction, and not its size. The other quantities are unchecked. Measured with Al alone, in other stacks: +40 mV for each 10¹⁴/cm² (Suarez-Segovia et al., IEEE Electron Device Letters), and +0.12 V for 0.56 nm of its oxide (Zheng et al., IEEE Transactions on Electron Devices, 2022). Measured with Sc alone, in other stacks: −0.05 V for a whole film of its oxide, with fixed charge taken out (Adachi et al., ECS Transactions 11(4), 157, 2007).", "limits": "There is no silicon channel, gate metal or fixed charge, and the layer was put at the interface by hand. The potentials have no explicit long-range electrostatics. PET-MAD's energies favour large dipoles more than r²SCAN's do, so it probably exaggerates differences between layers. The slab's free faces can set its gap. The melt's height is fixed by an assumed volume for each oxide, which the added thickness mostly repeats.", "note": "This is one small glass. Its step scatters from glass to glass by 0.6 to 1.2 V, depending on the layer, so only the mean of many is a prediction. A state's shares are as the DFT code divides it among the atoms, and another division would give other shares.", "zero_of_the_shifts": "The blank only adds HfO₂ to HfO₂, which should shift nothing, yet its vacuum step lies 0.26 ± 0.05 V from that of the stack with no layer, for an unknown cause. So the zero of these shifts is unsure by about that much, and those from the blank were mostly more negative than the measured ones. This layer's mean shift is negative from the blank and positive from the stack with no layer, so the calculation doesn't show which way it moves a threshold.", "threshold_shift_of_all_cells_V": {"mean": -0.108, "standard_error": 0.071, "cells": 127, "mean_from_the_stack_with_no_layer": 0.156}, "r2SCAN": {"vacuum_step_hafnia_less_silica_eV": -2.124, "slab_gap_eV": 3.908, "highest_filled_state_shares": {"O": 0.95, "Si": 0.02, "Hf": 0.01, "Al": 0.01, "Sc": 0.02}, "lowest_empty_state_shares": {"O": 0.38, "Si": 0.0, "Hf": 0.62, "Al": 0.0, "Sc": 0.0}, "threshold_shift_V": 1.149, "largest_force_left_eV_per_angstrom": 0.108, "dopants": {"Al": {"effective_coordination_number": 3.99, "oxygen_bond_angstrom": 1.782, "share_of_its_oxygens_on_Si": 0.54, "share_of_its_oxygens_on_Hf": 0.46}, "Sc": {"effective_coordination_number": 5.18, "oxygen_bond_angstrom": 2.085, "share_of_its_oxygens_on_Si": 0.33, "share_of_its_oxygens_on_Hf": 0.56}}, "Si_O_Si_bridges": 41, "oxygens_on_one_Si": 14, "O_O_bonds": 0}, "structure_from_the_learned_potentials": {"cell_angstrom": [10.5, 10.5, 29.0], "elements": "O O O O O O Si O Si Si Si O O O O O Si Si Si O O O O O O Si Si Si O O O Si O O O O Si O O O O Si O O O O Si Si O O Si Si O O Si O O O O O Si Si Si Si O O O Si O O O Si O O Hf O O Hf O Hf O O O Hf O Hf O O O O Hf O Hf Hf Hf Hf O O O O O O Hf O O O Hf O Hf O O O O Hf O O Hf Hf O O O Hf O O Hf O Hf O O O Hf Hf O O O Hf Hf O O O O Hf O O O O O O Al O O Sc Al Sc O O O O O Sc Al O Al Sc", "tags": "10111001101101000101001001100010000101111001000010001111001111100101010121112212222122111221211121121122211112112222121221122112211122122111222111111111111111111111", "positions_angstrom": [[7.968, 2.664, 10.022], [5.072, 6.774, 6.742], [5.024, 6.756, 10.316], [7.893, 4.384, 11.86], [1.967, 8.377, 11.858], [7.881, 7.636, 6.404], [1.552, 8.604, 6.747], [8.303, 8.726, 15.113], [4.993, 5.26, 9.665], [4.148, 9.952, 6.58], [7.008, 9.694, 11.243], [2.782, 5.754, 12.19], [2.979, 3.093, 6.649], [2.789, 3.035, 12.324], [3.766, 5.393, 8.472], [9.77, 1.144, 8.836], [4.413, 2.364, 6.88], [4.266, 8.512, 15.117], [8.202, 1.289, 9.24], [4.437, 4.248, 10.792], [1.189, 4.68, 8.231], [5.832, 3.13, 6.572], [1.846, 0.583, 12.461], [2.469, 7.542, 7.612], [9.342, 5.638, 5.683], [1.55, 6.794, 11.838], [3.217, 1.432, 12.097], [9.357, 4.074, 6.13], [6.7, 7.83, 8.596], [0.802, 9.751, 7.611], [1.044, 6.411, 10.314], [0.252, 5.694, 9.092], [4.373, 0.968, 6.032], [9.897, 6.681, 8.091], [2.63, 5.498, 6.148], [6.597, 4.867, 9.483], [3.447, 0.871, 9.034], [7.264, 3.741, 14.498], [0.712, 9.953, 10.249], [4.775, 4.582, 13.449], [7.411, 8.078, 11.11], [7.42, 2.819, 6.852], [1.883, 1.278, 8.85], [3.585, 9.734, 17.885], [0.444, 3.66, 6.042], [4.423, 2.023, 8.469], [1.805, 4.212, 6.774], [0.62, 0.262, 8.85], [5.532, 9.385, 10.536], [3.784, 10.035, 8.172], [9.432, 7.019, 6.551], [6.34, 7.835, 7.019], [4.496, 1.268, 13.03], [9.469, 4.902, 9.819], [6.114, 7.907, 10.101], [3.732, 10.01, 15.191], [8.34, 2.939, 5.444], [7.462, 1.465, 7.786], [2.211, 1.869, 15.267], [3.655, 0.917, 10.629], [3.668, 4.413, 12.202], [8.008, 4.277, 10.24], [2.171, 6.858, 16.219], [3.541, 6.37, 7.197], [8.438, 3.956, 7.528], [7.814, 0.042, 10.136], [2.795, 9.296, 5.874], [5.894, 4.718, 14.57], [5.598, 9.187, 6.454], [10.201, 9.612, 12.693], [0.24, 7.899, 6.008], [1.026, 9.737, 11.831], [7.586, 2.99, 21.538], [8.088, 1.62, 17.636], [1.971, 6.678, 19.484], [5.478, 4.35, 16.135], [7.586, 9.991, 21.538], [3.748, 1.236, 22.035], [10.326, 2.924, 18.64], [1.082, 6.485, 23.13], [7.63, 1.238, 23.495], [10.114, 6.487, 21.736], [10.113, 2.987, 21.738], [4.767, 4.452, 18.213], [2.377, 4.736, 23.506], [1.082, 2.985, 23.13], [3.568, 4.637, 19.848], [3.573, 8.125, 19.915], [8.787, 1.22, 19.984], [7.629, 4.738, 23.493], [6.337, 2.985, 23.125], [5.81, 6.239, 18.742], [9.0, 4.736, 22.022], [2.059, 2.94, 19.341], [3.254, 1.052, 16.588], [8.076, 9.963, 19.298], [10.436, 1.236, 23.551], [9.772, 6.475, 18.109], [10.258, 0.482, 15.367], [5.19, 1.235, 23.556], [3.296, 3.016, 17.78], [1.064, 8.379, 19.405], [1.083, 9.985, 23.131], [10.436, 4.737, 23.552], [2.336, 6.489, 21.549], [5.267, 8.101, 16.382], [8.142, 2.995, 19.252], [8.687, 4.804, 19.917], [6.861, 2.432, 16.25], [10.112, 9.986, 21.739], [3.174, 1.281, 19.972], [1.486, 0.918, 18.086], [4.86, 9.986, 21.743], [6.336, 6.485, 23.124], [2.377, 1.239, 23.507], [5.189, 8.235, 23.556], [4.89, 8.12, 18.352], [9.0, 1.236, 22.023], [6.31, 9.342, 18.808], [2.335, 2.99, 21.547], [7.587, 6.49, 21.537], [7.981, 6.487, 19.08], [1.059, 7.98, 16.393], [2.377, 8.238, 23.504], [3.749, 8.236, 22.033], [8.657, 8.172, 19.91], [10.395, 4.633, 17.319], [5.19, 4.736, 23.555], [7.629, 8.237, 23.492], [10.304, 2.988, 16.103], [2.315, 9.968, 19.386], [10.123, 1.213, 17.167], [10.435, 8.235, 23.552], [4.861, 2.986, 21.743], [9.383, 9.797, 17.798], [6.337, 9.985, 23.125], [9.0, 8.236, 22.022], [1.272, 4.893, 18.834], [6.191, 3.222, 18.674], [7.322, 1.018, 15.022], [4.861, 6.485, 21.741], [3.748, 4.735, 22.034], [2.335, 9.992, 21.548], [8.183, 4.345, 17.321], [9.224, 1.817, 13.199], [0.53, 6.613, 13.063], [7.601, 7.116, 17.005], [7.085, 10.323, 12.697], [0.226, 5.536, 14.338], [3.219, 7.29, 15.038], [3.079, 6.661, 17.641], [5.637, 0.28, 14.154], [8.647, 3.459, 13.12], [8.864, 10.42, 13.883], [5.555, 8.606, 14.114], [6.692, 6.149, 14.798], [9.493, 5.899, 15.547], [5.128, 1.557, 16.191], [1.441, 5.431, 15.811], [9.595, 8.096, 16.605], [6.793, 7.902, 15.337], [10.257, 4.03, 13.654], [7.883, 5.597, 16.092], [0.495, 2.148, 14.277]]}, "structure_after_r2SCAN": {"cell_angstrom": [10.5, 10.5, 29.0], "elements": "O O O O O O Si O Si Si Si O O O O O Si Si Si O O O O O O Si Si Si O O O Si O O O O Si O O O O Si O O O O Si Si O O Si Si O O Si O O O O O Si Si Si Si O O O Si O O O Si O O Hf O O Hf O Hf O O O Hf O Hf O O O O Hf O Hf Hf Hf Hf O O O O O O Hf O O O Hf O Hf O O O O Hf O O Hf Hf O O O Hf O O Hf O Hf O O O Hf Hf O O O Hf Hf O O O O Hf O O O O O O Al O O Sc Al Sc O O O O O Sc Al O Al Sc", "tags": "10111001101101000101001001100010000101111001000010001111001111100101010121112212222122111221211121121122211112112222121221122112211122122111222111111111111111111111", "positions_angstrom": [[7.996, 2.664, 10.024], [5.072, 6.774, 6.742], [5.034, 6.685, 10.332], [7.777, 4.388, 11.81], [1.899, 8.349, 11.92], [7.881, 7.636, 6.404], [1.552, 8.604, 6.747], [8.074, 8.545, 14.929], [4.985, 5.215, 9.63], [4.148, 9.952, 6.58], [6.906, 9.679, 11.161], [2.7, 5.708, 12.098], [2.979, 3.093, 6.649], [2.61, 2.985, 12.142], [3.766, 5.393, 8.472], [9.77, 1.144, 8.836], [4.413, 2.364, 6.88], [4.035, 8.329, 14.879], [8.202, 1.289, 9.24], [4.38, 4.179, 10.705], [1.189, 4.68, 8.231], [5.832, 3.13, 6.572], [1.701, 0.551, 12.407], [2.469, 7.542, 7.612], [9.342, 5.638, 5.683], [1.482, 6.77, 11.802], [3.081, 1.395, 12.052], [9.357, 4.074, 6.13], [6.7, 7.83, 8.596], [0.802, 9.751, 7.611], [1.037, 6.472, 10.257], [0.252, 5.694, 9.092], [4.373, 0.968, 6.032], [9.897, 6.681, 8.091], [2.63, 5.498, 6.148], [6.58, 4.824, 9.417], [3.447, 0.871, 9.034], [7.079, 3.592, 14.366], [0.705, 9.891, 10.204], [4.575, 4.411, 13.322], [7.361, 8.08, 11.092], [7.42, 2.819, 6.852], [1.883, 1.278, 8.85], [3.319, 9.519, 17.667], [0.444, 3.66, 6.042], [4.423, 2.023, 8.469], [1.805, 4.212, 6.774], [0.62, 0.262, 8.85], [5.456, 9.338, 10.444], [3.784, 10.035, 8.172], [9.432, 7.019, 6.551], [6.34, 7.835, 7.019], [4.308, 1.277, 13.053], [9.466, 4.908, 9.833], [6.08, 7.86, 10.082], [3.499, 9.824, 14.988], [8.34, 2.939, 5.444], [7.462, 1.465, 7.786], [2.01, 1.738, 15.093], [3.623, 0.854, 10.631], [3.52, 4.334, 12.054], [7.991, 4.283, 10.2], [1.948, 6.662, 15.998], [3.541, 6.37, 7.197], [8.438, 3.956, 7.528], [7.757, 0.054, 10.121], [2.795, 9.296, 5.874], [5.696, 4.55, 14.41], [5.598, 9.187, 6.454], [10.056, 9.545, 12.57], [0.24, 7.899, 6.008], [0.927, 9.679, 11.793], [7.253, 2.757, 21.314], [7.848, 1.43, 17.453], [1.686, 6.475, 19.249], [5.253, 4.177, 15.961], [7.252, 9.758, 21.315], [3.414, 1.003, 21.811], [10.08, 2.71, 18.44], [0.749, 6.252, 22.906], [7.297, 1.005, 23.272], [9.781, 6.254, 21.513], [9.78, 2.754, 21.515], [4.511, 4.246, 18.007], [2.044, 4.503, 23.283], [0.749, 2.752, 22.907], [3.29, 4.406, 19.64], [3.283, 7.894, 19.69], [8.506, 0.982, 19.771], [7.296, 4.505, 23.27], [6.004, 2.752, 22.901], [5.547, 6.036, 18.517], [8.666, 4.504, 21.799], [1.794, 2.732, 19.119], [3.025, 0.868, 16.389], [7.793, 9.737, 19.065], [10.103, 1.003, 23.327], [9.527, 6.261, 17.906], [10.088, 0.284, 15.182], [4.857, 1.002, 23.332], [3.057, 2.796, 17.583], [0.78, 8.171, 19.173], [0.75, 9.752, 22.907], [10.102, 4.504, 23.329], [2.003, 6.256, 21.325], [5.022, 7.907, 16.159], [7.885, 2.773, 19.058], [8.406, 4.587, 19.706], [6.628, 2.274, 16.098], [9.779, 9.752, 21.516], [2.889, 1.054, 19.754], [1.224, 0.704, 17.866], [4.527, 9.753, 21.52], [6.003, 6.252, 22.9], [2.044, 1.006, 23.284], [4.856, 8.002, 23.332], [4.616, 7.914, 18.122], [8.667, 1.003, 21.799], [6.028, 9.148, 18.556], [2.002, 2.757, 21.324], [7.254, 6.257, 21.314], [7.708, 6.257, 18.84], [0.827, 7.77, 16.193], [2.044, 8.005, 23.281], [3.416, 8.002, 21.81], [8.348, 7.944, 19.685], [10.151, 4.417, 17.09], [4.856, 4.503, 23.332], [7.296, 8.004, 23.269], [10.037, 2.778, 15.896], [2.03, 9.748, 19.146], [9.865, 1.001, 16.963], [10.102, 8.002, 23.329], [4.528, 2.753, 21.52], [9.114, 9.588, 17.584], [6.004, 9.752, 22.901], [8.667, 8.003, 21.799], [1.035, 4.68, 18.581], [5.942, 3.019, 18.447], [7.136, 0.849, 14.923], [4.528, 6.252, 21.518], [3.414, 4.502, 21.811], [2.002, 9.759, 21.325], [7.942, 4.159, 17.116], [8.997, 1.678, 13.075], [0.4, 6.508, 12.952], [7.372, 6.915, 16.792], [6.875, 10.286, 12.619], [0.042, 5.37, 14.146], [2.989, 7.104, 14.815], [2.838, 6.46, 17.42], [5.428, 0.145, 14.061], [8.478, 3.33, 12.989], [8.661, 10.267, 13.759], [5.338, 8.443, 13.901], [6.475, 5.981, 14.603], [9.277, 5.694, 15.336], [4.909, 1.356, 16.025], [1.224, 5.23, 15.607], [9.361, 7.883, 16.41], [6.559, 7.724, 15.131], [10.121, 3.862, 13.452], [7.668, 5.401, 15.875], [0.305, 1.966, 14.077]]}, "run_times": ["melt and quench of 2 cells with the learned potential PET-MAD, 64 runs (164 atoms): 2,060 to 5,225 s each on 4 vCPUs (AMD EPYC, Intel Xeon).", "r²SCAN relaxation, 128 runs (164 atoms): 98 to 963 s each on 16 vCPUs (AMD EPYC, Intel Xeon).", "HSE06 single point, 4 runs (164 atoms): 377 to 1,376 s each on 16 vCPUs (AMD EPYC, Intel Xeon)."]}